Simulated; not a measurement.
{"formula": "Mg2AuZn", "space_group": "P2_1/m", "property": "Mössbauer parameters", "of": {"nucleus": "197Au"}, "method": {"name": "r²SCAN", "program": "dft", "known_error": "Those of linear gold(I) were 11 to 38% too small, and those of square-planar gold(III) up to 1.9 mm/s off, most of all where the measured one is near zero."}, "notes": ["Spin–orbit coupling is left out, which can move the gradients at and beside Au. In our tests it moved some heavy elements' by next to nothing, and Bi's in Bi₂Se₃ by over half.", "The line was fitted to shifts from −1.47 to +2.45 mm/s, so one outside that range may be further off."], "caution": "The crystal's structure or ground state is in some doubt; see the notes after the results.", "values": {"sites": {"Au": {"isomer_shift_mm_per_s": null, "quadrupole_splitting_mm_per_s": 2.27, "Vzz_1e21_V_per_m2": 20.8, "asymmetry": 0.42, "Vzz_axis": "along c (towards a neighbouring Zn)"}}}, "structure": {"cell": {"a": 5.473, "b": 4.417, "c": 6.231, "beta": 107.07}, "sites": [["Mg", "2e", 0.1601, 0.25, 0.4164], ["Mg", "2e", 0.1991, 0.25, 0.9203], ["Au", "2e", 0.6332, 0.25, 0.2975], ["Zn", "2e", 0.6478, 0.25, 0.7674]], "relaxed_in": "r²SCAN", "starting_structure": "a calculated one from the Alexandria database"}, "ground_state": {"method": "r²SCAN", "program": "dft", "energy_above_hull_meV_per_atom": 31, "magnetic_order": "none"}, "notes_on_the_results": {"notes": ["The parameters are for atoms at rest. Velocities are for the γ ray of 77.3 keV. The splitting has the sign of eQVzz, for the ground level's tabulated quadrupole moment Q of +547 mb (Stone, IAEA, INDC(NDS)-0833, 2021).", "At Au the isomer shift comes out as +5.19 mm/s.", "By Löwdin's projections in the DFT code, Au's d orbitals hold 9.81 electrons, and dxy + dx²−y² − (dxz + dyz)/2 − dz² is −0.02, with z along the axis of Vzz. These counts move charge from anions to cations, so they compare only between sites with like neighbours, and to about 0.03 electron. A positive imbalance makes Vzz more positive, but uneven p orbitals, which aren't counted, often outweigh it.", "The isomer shift is against a source in Pt, from the density at the nucleus by a straight line that is fitted to the measured shifts of 12 sites. It misses those by nearly a fifth of their range, so the shift isn't given as a value.", "The remaining notes are on the crystal's structure and ground state.", "Another structure of this formula, one built by analogy with a form of Mg₂CuZn, in space group Cmcm, lies 26 meV per atom below the crystal."]}, "run_times": {"this_property": ["r²SCAN single point with electric field gradients (8 atoms, 2,704 k-points): 53 s on 16 vCPUs (Intel Xeon).", "r²SCAN single point with electric field gradients on a coarser k-mesh as a check (8 atoms, 1,260 k-points): 88 s on 4 vCPUs (Intel Xeon).", "r²SCAN single point (8 atoms, 588 k-points): 12 s on 16 vCPUs (AMD EPYC).", "Together these used 23 vCPU-minutes."]}}